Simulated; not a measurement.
{"formula": "CaAgBiF6", "space_group": "P4_2nm", "property": "refractive index and optical absorption", "method": {"name": "r²SCAN by independent particles, moved to HSE06's gap, without excitons, local fields, phonons or spin–orbit coupling", "program": "dft", "known_error": "In our tests on 54 crystals with direct gaps over 1.2 eV, it missed the refractive index measured below the gap by 3% on average, while Abbe numbers were about a quarter too high, and absorption near the edge was often only half the measured."}, "notes": ["If p, d or f levels of Bi form a band edge, spin–orbit coupling mixes them, which can brighten a weak or forbidden transition, though not one that parity forbids, and can shrink the spread between polarisations.", "The onsets share the error of HSE06's gap. In our tests on 56 compounds of Tl, Pb or Bi, HSE06 without spin–orbit coupling missed the measured gap by 0.5 eV on average, and was usually too wide.", "Coordinates of k are in the reciprocal axes of the conventional cell.", "The remaining notes are on the crystal's structure and ground state.", "r²SCAN puts Cu's and Ag's filled d levels too high, so such a compound's gap is typically 1 to 2 eV too narrow, and can close.", "With spin–orbit coupling a gap in r²SCAN is usually too narrow, so it needn't be nearer the real one than the gap without."], "caution": "Some of these results are doubtful; see the notes after them.", "structure": {"cell": {"a": 5.298, "c": 11.082}, "sites": [["Ag", "2a", 0, 0, 0], ["Ca", "2a", 0, 0, 0.3338], ["Bi", "2a", 0, 0, 0.6653], ["F", "4c", 0.1846, 0.1846, 0.4969], ["F", "4c", 0.1998, 0.1998, 0.1816], ["F", "4c", 0.1999, 0.1999, 0.8156]], "relaxed_in": "r²SCAN", "starting_structure": "a calculated one from the Alexandria database"}, "values": {"refractive_index_at_long_wavelengths": 1.58, "electronic_permittivity": 2.51, "refractive_index_at_589_nm": 1.6, "refractive_index_at_589_nm_by_polarisation": {"across c": 1.59, "along c": 1.63}, "birefringence_at_long_wavelengths": 0.036, "birefringence_at_589_nm": 0.038, "abbe_number": 45, "onset_of_direct_absorption_at_1_per_μm_eV": 5.26, "onset_above_band_gap_eV": 0.12, "onset_of_direct_absorption_at_10_per_μm_eV": 6.3, "direct_absorption_at_589_nm_per_μm": 0, "efficiency_of_an_ideal_solar_cell_0.5_μm_thick_by_direct_absorption_percent": 0.0}, "ground_state": {"method": "r²SCAN", "program": "dft", "energy_above_hull_meV_per_atom": 88, "magnetic_order": "none"}, "notes_on_the_results": {"notes": ["Every transition is moved up by 1.41 eV, which makes the least direct gap 5.18 eV, as in HSE06. The band gap in HSE06 is 5.14 eV, and without phonons nothing is absorbed between the two.", "The transition across r²SCAN's least direct gap, at a point near k = (0.5, 0.06, 0.5), is weak: its Kane energy 2|p|²/m is 0.02 eV, as a mean over polarisations (0.04 across c and 0.00 along c). That is summed over the 2 transitions within about 0.03 eV of the lowest. The first transition at that point whose mean Kane energy is 1 eV or more lies 1.61 eV higher.", "Some polarisation reaches 1 per μm at 5.22 eV, and at 5.38 eV all of them do, a spread of 0.16 eV. By axis, it is first reached at 5.22 eV across c and 5.38 eV along c.", "Up to 12 eV, the mean ε₂, smoothed, has 5 peaks, of which the lowest in energy and the most prominent are 2.4 at 7.1 eV, 2.5 at 8.7 eV, 2.5 at 9.2 eV and 2.4 at 9.8 eV.", "Spin–orbit coupling, which is left out, narrows the least direct gap by 0.70 eV, and may move the onsets by as much."]}, "run_times": {"this_property": ["HSE06 single point with band energies (18 atoms, 16 k-points, bands at 7 k-points): 42 s on 16 vCPUs (AMD EPYC).", "r²SCAN single point with independent-particle optics, 2 runs (18 atoms, 64 k-points): 29 s (1 k-point for the optics, 45 empty bands) and 6.9 min (73 empty bands) on 4 vCPUs (AMD EPYC).", "Together these used 41 vCPU-minutes."]}}